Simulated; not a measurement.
{"formula": "NiSb2O6", "space_group": "P4_2/mnm", "property": "core-level binding energy in X-ray photoemission", "of": {"line": "Sb 3d5/2"}, "method": {"name": "HSE06 without the valence electrons' spin–orbit coupling, with a core electron taken out of one atom in a supercell of 72 atoms, and the valence electrons relaxed (ΔSCF)", "program": "dft", "known_error": "In our tests without moments, this calculation in HSE06 put 15 measured lines of elements past Ti too low by 0.4 to 2.8 eV, so only differences between one element's crystals should be set against measurements."}, "notes": ["The spins were started in the crystal's antiferromagnetic order, but without its U.", "Counted from the valence band's top, an energy tells as much of that top as of the atom's charge, and a spectrum that is counted from the Fermi level would lie higher.", "The energies are the calculation's own, with no measured line to set their scale. In the supercell, the DFT code's search for a lower state of the electrons was off. Satellites, vibrations and surfaces are left out.", "The remaining notes are on the crystal's structure and ground state.", "In our tests on oxides of divalent Mn or Ni, the gap in r²SCAN with a U was mostly too narrow, by up to 1.8 eV.", "r²SCAN+U can choose the wrong magnetic order, or give one to a crystal that really has none."], "structure": {"cell": {"a": 4.661, "c": 9.256}, "sites": [["Ni", "2a", 0, 0, 0], ["Sb", "4e", 0, 0, 0.3323], ["O", "4f", 0.3097, 0.3097, 0], ["O", "8j", 0.302, 0.302, 0.3284]], "relaxed_in": "r²SCAN+U (U = 2.4 eV on Ni)", "starting_structure": "a calculated one from the Materials Project"}, "values": {"binding_energy_from_the_valence_band_top_eV": 525.32, "counted_from": "the valence band's top"}, "ground_state": {"method": "r²SCAN+U", "program": "dft", "energy_above_hull_meV_per_atom": 0, "magnetic_order": "antiferromagnetic"}, "notes_on_the_results": {"notes": ["The same calculation in plain r²SCAN gives 529.23 eV. Part of that difference is the core's own, and alike in all of the element's crystals.", "The hole leaves the supercell charged. The DFT code adds 0.47 eV for its periodic images, with the electrons' permittivity of 4.6 to 4.9 that it gives in PBEsol+U."]}, "run_times": {"this_property": ["HSE06 single point (36 atoms, 32 k-points, spin-polarised): 78 s on 16 vCPUs (AMD EPYC).", "PBEsol+U DFPT permittivity and Born charges with their ground state (36 atoms, 60 k-points, 240-point k-mesh for the field's response in a reduced basis, spin-polarised): 11 min on 32 vCPUs (AMD EPYC).", "pydefect, image-charge correction: 2 s on 4 vCPUs (AMD EPYC).", "HSE06 ΔSCF core-level binding energy from a ground state and a core-hole run (72 atoms, 16 k-points, spin-polarised): 90 min on 32 vCPUs (Intel Xeon).", "r²SCAN+U single point (36 atoms, 32 k-points, spin-polarised): 15 s on 16 vCPUs (AMD EPYC).", "r²SCAN single point (36 atoms, 32 k-points, spin-polarised): 15 s on 16 vCPUs (AMD EPYC).", "r²SCAN ΔSCF core-level binding energy from a ground state and a core-hole run (72 atoms, 16 k-points, spin-polarised): 5.3 min on 16 vCPUs (AMD EPYC).", "Together these used 56 vCPU-hours."]}}